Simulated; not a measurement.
{"formula": "NaCrHfS4", "space_group": "P2/m", "property": "magnetocrystalline anisotropy and orbital moments", "method": {"name": "r²SCAN with spin–orbit coupling, in the projected form, by second variation", "program": "dft", "known_error": "On insulators with first-row d³ or high-spin d⁵ ions in our tests, it missed the measured anisotropy by up to 0.35 meV per magnetic atom. On eight of those in the DFT code, second variation missed by up to 0.13 meV, which was half of that crystal's measured value, and gave the wrong sign for one with a tiny anisotropy. r²SCAN has no unique form for spins that can tilt. On 60 random magnets with small cells, in the DFT code but with older PAW data and coarser k-meshes, the spin–orbit part in its multicollinear form, which we trust less, differed from the projected form's by a median of 21%, and had the other sign for 6. In the projected form, second variation came within 10% of self-consistent runs for 56 of the 58 of those that had both."}, "notes": ["With so heavy an element, second variation can be a third off a self-consistent result.", "The anisotropy is for 0 K, and includes the dipolar energy. We haven't tested the orbital moments against measurements.", "An element's sites are numbered as they come in the structure.", "The remaining notes are on the crystal's structure and ground state.", "r²SCAN can choose the wrong magnetic order, or give one to a crystal that really has none."], "caution": "Some of these results are doubtful; see the notes after them.", "structure": {"cell": {"a": 6.137, "b": 3.608, "c": 6.851, "beta": 91.13}, "sites": [["Na", "1a", 0, 0, 0], ["Cr", "1c", 0, 0, 0.5], ["Hf", "1h", 0.5, 0.5, 0.5], ["S", "2m", 0.3298, 0, 0.707], ["S", "2n", 0.1486, 0.5, 0.2997]], "relaxed_in": "r²SCAN", "starting_structure": "a calculated one, made by putting other elements into a structure from the Materials Project or the Crystallography Open Database and relaxing it with the learned potential PET-OMat"}, "values": {"anisotropy_constant_MJ_per_m3": 0.0047, "anisotropy_energy_meV_per_magnetic_atom": 0.0044, "easy_axis": "[1 0 −0.84]", "hard_axis": "[1 0 0.95]", "direction_is_clear_of_the_known_error": false, "orbital_moments_μB": {"spins along [1 0 −0.84]": {"Cr": -0.015}, "spins along b": {"Cr": -0.015}}}, "ground_state": {"method": "r²SCAN", "program": "dft", "energy_above_hull_meV_per_atom": 0, "magnetic_order": "antiferromagnetic"}, "notes_on_the_results": {"notes": ["In the calculated order, spins are parallel out to 3.61 Å, and opposed in all of the Cr–Cr pairs at 6.14 Å and in all at 6.85 Å. The real crystal's pattern can be another.", "Spin–orbit coupling is added to the collinear state by second variation. In r²SCAN the spin moments within atomic spheres are Cr ±2.76, S2 ±0.04 μB. Without spin–orbit coupling, and on a rough k-mesh, the gap is about 1.6 eV.", "The easiest direction comes out as [1 0 −0.84]. Spins along b cost 0.0044 meV per magnetic atom more, and along [1 0 0.95], the hardest, 0.0163. The barrier between the first two is K = 0.0047 MJ/m³, to within about 0.0002 from the k-points and their smearing. K is less than semilocal functionals usually miss by in an insulator, so which direction is easier isn't settled.", "In meV per magnetic atom, the energy along b less that along [1 0 −0.84] is made of +0.040 from spin–orbit coupling in second variation and −0.036 from the dipolar fields between the atoms (without a sample's shape). Half the change in each element's spin–orbit energy is Na +0.000, Cr +0.020, Hf +0.017, S +0.003. That splits what two elements cause together equally between them, and would add up to the first part if second order were exact.", "Orbital moments are means over a site's atoms, projected on orthogonalised (Löwdin) atomic orbitals, in second variation, and positive where parallel to the atom's spin.", "The dipolar part is summed over the spin density of the run without spin–orbit coupling. It leaves out each atom's field on itself, taking an atom to be all the points that lie nearest to it. With touching spheres as the atoms, it would be −0.034 meV per magnetic atom, in place of −0.036.", "In its projected form, r²SCAN sees the spin density only along the direction that is being tested, so a tilt of the spins away from that direction has no exchange field.", "The finest k-mesh has 256 points, with a smearing of 0.05 eV. The directions are compared by their free energies at that smearing. The PAW data and the cutoff, of 528 eV, are the defaults of the DFT code.", "The remaining notes are on the crystal's structure and ground state.", "Without a U, the gap in r²SCAN of a compound with moments on an open d shell can be several times too narrow."]}, "run_times": {"this_property": ["r²SCAN single point (14 atoms, 32 k-points, spin-polarised): 25 s on 4 vCPUs (Intel Xeon).", "NumPy and SciPy, dipolar sum over the spin density: 16 s on 4 vCPUs (Intel Xeon).", "r²SCAN single point with force-theorem magnetic anisotropy, continued from the converged state, 2 runs (14 atoms, 32 k-points, spin-polarised): 70 s and 3.0 min (256-point k-mesh for the non-self-consistent bands) on 4 vCPUs (Intel Xeon).", "Together these used 19 vCPU-minutes."]}}